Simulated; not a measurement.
{"formula": "AgCd2GaS4", "space_group": "I-42m", "property": "point defect", "of": {"defect": "Cd on Ag's site"}, "method": {"name": "HSE06 supercell at one k-point, with the atoms held where r²SCAN left them after a search in PBEsol, and corrected for its size", "program": "VASP 6.6.1, with our DFT code for the band gap and the permittivities, and pydefect 0.10.1 for the correction"}, "notes": ["Charges from +1 to −1 were calculated, in a supercell of 48 atoms whose images lie 10.7 Å apart. There, at one mean-value k-point, away from Γ, VASP relaxed ten defect structures with PBEsol, and then, with r²SCAN, the best at each charge that the defect held. A relaxation stops, often at its first step in the second functional, once it is predicted to gain under 4 meV more in the first or 8 meV in the second, and that gain is counted. One that runs out of steps may have up to 50 meV left. The size correction (after Kumagai and Oba) uses a static permittivity of 9.0 to 9.2 by axis.", "Only the nearest neighbours are listed, so longer bonds may be left out.", "A shallow level's depth isn't the hybrid's own, since the model takes its mass and permittivity from the study in r²SCAN.", "The remaining notes are on the crystal's structure and ground state.", "r²SCAN puts Cu's and Ag's filled d levels too high, so such a compound's gap is typically 0.6 to 1.1 eV too narrow, and can close."], "caution": "Some of these results are doubtful; see the notes after them.", "structure": {"cell": {"a": 5.829, "c": 11.036}, "sites": [["Ag", "2a", 0, 0, 0], ["Cd", "4d", 0, 0.5, 0.25], ["Ga", "2b", 0, 0, 0.5], ["S", "8i", 0.2292, 0.2292, 0.3834]], "relaxed_in": "r²SCAN", "starting_structure": "a calculated one from the Alexandria database"}, "values": {"host_band_gap_eV": 2.1, "stable_charges": [1, 0], "transition_levels": [{"charges": "+1/0", "above_valence_band_eV": 2.07, "below_conduction_band_eV": 0.03, "kind": "shallow donor"}]}, "ground_state": {"method": "r²SCAN", "program": "our DFT code", "energy_above_hull_meV_per_atom": 1, "magnetic_order": "none"}, "notes_on_the_results": {"notes": ["VASP then ran HSE06 on two of the defect's structures and on the perfect cell, with the atoms held. Those are the states that were stable in r²SCAN or might become so, and the hybrid hasn't tested any other charge. The valence-band top is the perfect cell's highest level, moved by r²SCAN's step from its k-point to the true top, and the gap of 2.1 eV is HSE06's by our DFT code.", "As the Fermi level rises through the gap, the defect's charge goes from +1 to 0. (+1/0) is shallow: no deeper state of its electron was found, and a hydrogen-like model with a calculated band mass of 0.18 free-electron masses binds it by roughly 0.029 eV. No negative state was found to be stable in the gap.", "Counting from the valence-band top, the study from r²SCAN's energies, in the same gap, has (+1/0) shallow, about 0.029 eV from the conduction-band bottom by a hydrogen-like model.", "At a charge of +1, it has 4 S at 2.56 Å, where Ag had 4 S at 2.58 Å.", "In HSE06 some of the charge is in a band at a charge of 0, so that state is left out.", "At a charge of −1 the extra electrons spread widely from each of the search's usual starting structures that settled in PBEsol, whose conduction band lies too low. So four distorted starting structures were relaxed again at a k-point where that band lies 0.67 eV higher. The lowest structure that kept those electrons localised gave no such state back at the usual k-point, with its atoms held. A DX centre isn't ruled out.", "These further numbers aren't settled. A state at a charge of 0 isn't counted, since some of the charge is in a band. If it is counted, then by HSE06's own states, at +1 and 0, (+1/0) lies 0.59 eV inside the conduction band. The energy of so spread an electron depends on the cell. At its one k-point, the perfect crystal's lowest empty level lies 0.99 eV above the conduction-band bottom, and the electron gains up to 0.12 eV by exchange with itself.", "Another form of this crystal is 2 meV per atom lower, so this one may be unstable to a distortion that this supercell can't hold."], "on_the_method": {"known_error": "This sort of defect wasn't checked systematically, but donors' levels deeper than 0.1 eV were 0.3 eV from measured ones on average, and anion vacancies' 0.5 eV."}}, "run_times": {"this_property": ["Our DFT code, r²SCAN single point (8 atoms, 75 k-points): 6 s on 4 vCPUs (AMD EPYC).", "Our DFT code, HSE06 single point with band energies (8 atoms, 75 k-points, bands at 2 k-points): 48 s on 16 vCPUs (AMD EPYC).", "Our DFT code, r²SCAN single point with band energies (8 atoms, 5×5×5 k-mesh, bands at 4 k-points): 8 s on 4 vCPUs (AMD EPYC).", "Our DFT code, r²SCAN DFPT Γ-point phonons, permittivity and Born charges with their ground state (8 atoms, 147 k-points, further k-points of its own for the field's response): 43 s on 16 vCPUs (AMD EPYC).", "pydefect, finite-size charge corrections, 11 runs: 2 s each on 4 vCPUs (AMD EPYC), summing to 22 s.", "Its runs, timed or not, include those on the perfect crystal, and the semilocal search for the defect's structures."]}}